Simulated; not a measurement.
{"formula": "Fr3MnO4", "space_group": "Imm2", "property": "altermagnetism and spin splitting", "method": {"name": "r²SCAN+U+rVV10 (U = 1.7 eV on Mn)", "program": "dft", "known_error": "Its classing of a given order agreed with a second analysis for all 137 antiferromagnets in our tests, so it is as sure as the calculated order and structure."}, "notes": ["These values belong to the calculated collinear order, which may well not be the real one, and another order would have others.", "The values leave out spin–orbit coupling.", "The remaining notes are on the crystal's structure and ground state.", "Nearly all the compounds of Fr from which the hull is built are copies of like elements' compounds, so a missing competing phase is likelier than usual.", "In our tests on oxides, the gap in r²SCAN with a U missed measured ones by 0.5 eV on average, and was about as often too wide as too narrow.", "r²SCAN+U+rVV10 can choose the wrong magnetic order, or give one to a crystal that really has none."], "caution": "The crystal's structure or ground state is in some doubt; see the notes after the results.", "structure": {"cell": {"a": 6.367, "b": 8.905, "c": 6.802}, "sites": [["Fr", "2a", 0, 0, 0], ["Fr", "4d", 0, 0.2413, 0.4886], ["Mn", "2b", 0, 0.5, 0.0374], ["O", "4c", 0.2844, 0, 0.6846], ["O", "4d", 0, 0.3419, 0.8988]], "relaxed_in": "r²SCAN+U+rVV10 (U = 1.7 eV on Mn)", "starting_structure": "a guess, made by putting other elements into another crystal's structure, with its cell estimated from like compounds, by learned potentials and a fit to DFT's volumes"}, "values": {"is_altermagnet": false, "largest_spin_moment_within_a_sphere_μB": 1.56}, "ground_state": {"method": "r²SCAN+U+rVV10", "program": "dft", "energy_above_hull_meV_per_atom": 0, "magnetic_order": "antiferromagnetic", "kind_of_order_is_decided_in_this_method": false}, "notes_on_the_results": {"notes": ["In the calculated order, spins are opposed in all of the Mn–Mn pairs at 6.37 Å and in half at 6.44 Å. The real crystal's pattern can be another.", "It isn't an altermagnet, since a translation takes one spin's atoms to the other's, which makes the two spins' bands the same at every k-point. None of the orders that were searched is one.", "The remaining notes are on the crystal's structure and ground state.", "An estimate puts this formula's other structure higher. It rests on a stored DFT result in the DFT code's r²SCAN+U, shifted by a fit to the scale of the DFT code's r²SCAN+U+rVV10. Only the shift depends on a structure that a learned potential relaxed.", "The magnetic order is undecided, since the lowest states are too close to rank with confidence.", "The gap depends on the order: in r²SCAN+U+rVV10 and on the same k-points, another state, with a net moment of 2.0 μB per formula unit, has a gap that is 0.16 eV narrower."]}}